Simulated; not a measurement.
{"formula": "Ru2InSi", "space_group": "P4/mmm", "property": "electric field gradients and quadrupole couplings", "method": {"name": "r²SCAN", "program": "dft", "known_error": "In our tests on 74 crystals, 83 quadrupole couplings of various elements lay typically 10% from the measured ones, and within 25% four times in five, though small ones can be far off."}, "notes": ["The gradients are for atoms at rest. Vzz is the tensor's principal value of largest size. A coupling is the size of eQVzz/h, for the isotope's tabulated quadrupole moment Q (Stone, IAEA, INDC(NDS)-0833, 2021).", "Spin–orbit coupling is left out, which can move the gradients at and beside In. In our tests it moved some heavy elements' by next to nothing, and Bi's in Bi₂Se₃ by over half."], "caution": "Some of these results are doubtful; see the notes after them.", "structure": {"cell": {"a": 2.98, "c": 6.47}, "sites": [["Ru", "2g", 0, 0, 0.2875], ["In", "1c", 0.5, 0.5, 0], ["Si", "1d", 0.5, 0.5, 0.5]], "relaxed_in": "r²SCAN", "starting_structure": "a calculated one from the Alexandria database"}, "values": {"sites": {"Ru": {"Vzz_1e21_V_per_m2": 2.64, "asymmetry": 0.0, "isotope": "101Ru", "quadrupole_coupling_size_MHz": 29.4, "highest_NQR_line_MHz": 8.81}, "In": {"Vzz_1e21_V_per_m2": 0.75, "asymmetry": 0.0, "Vzz_axis": "along c", "isotope": "115In", "quadrupole_coupling_size_MHz": 14.1, "highest_NQR_line_MHz": 2.35}, "Si": {"Vzz_1e21_V_per_m2": -0.96, "asymmetry": 0.0}}}, "ground_state": {"method": "r²SCAN", "program": "dft", "energy_above_hull_meV_per_atom": 62, "magnetic_order": "none"}, "notes_on_the_results": {"notes": ["By Löwdin's projections, In's p orbital along the axis of Vzz holds 0.71 electrons, and the two across it 0.72 each on average. These counts move charge from anions to cations, so they compare only between sites with like neighbours, and to about 0.03 electron. In our tests an imbalance of under 0.2 electron followed the gradient poorly.", "At Ru and Si, a coarser mesh of k-points may change the gradient by up to a quarter, or by 0.04 × 10²¹ V/m² where it is small."]}, "run_times": {"this_property": ["r²SCAN single point with electric field gradients (4 atoms, 17,496 k-points): 9 s on 16 vCPUs (AMD EPYC).", "r²SCAN single point with electric field gradients (4 atoms, 6,498 k-points): 64 s on 4 vCPUs (Intel Xeon).", "r²SCAN single point (4 atoms, 3,388 k-points): 23 s on 4 vCPUs (Intel Xeon).", "Together these used 8.2 vCPU-minutes."]}}